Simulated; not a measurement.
{"material": "amorphous Al₄₃B₃₁Si₁₈Ba₈ oxynitride with 34% N", "nominal_atomic_percent": {"Al": 18.5, "B": 13.33, "Ba": 3.44, "N": 19.38, "O": 37.61, "Si": 7.74}, "how_its_cells_were_made": "The learned potential PET-MAD-S 1.6 cooled 6 melts of about 98 atoms (starting temperature 3800 to 4400 K) at 100 to 120 K/ps, with its pressure corrected to DFT's, to 45% of their starting temperature, and then to 300 K in a few ps. VASP, in r²SCAN+rVV10 without spin, then relaxed each glass's atoms and volume at 0 K. Springs kept the hot anions from pairing. So fast a quench leaves more disorder than a real glass has, and the composition may really crystallise or unmix.", "caution": "Some of these results are doubtful; see the notes after them.", "cell": "Number 1 of 6. One cell's values scatter about the glass's.", "atoms_in_the_cell": {"Al": 18, "B": 13, "Ba": 3, "N": 19, "O": 37, "Si": 8}, "structure": {"method": "A learned potential's quench, last relaxed in r²SCAN+rVV10 by our DFT code.", "cubic_cell_side_angstrom": 10.606, "positions_angstrom": {"Al": [[1.75, 0.21, 6.45], [0.68, 0.32, 2.64], [6.49, 2.12, 2.08], [5.7, 8.11, 4.43], [6.0, 1.79, 5.27], [6.7, 5.78, 9.01], [8.48, 3.06, 10.13], [1.65, 5.86, 0.02], [9.32, 7.43, 9.64], [2.65, 9.21, 0.5], [2.87, 0.38, 9.16], [0.8, 6.96, 7.73], [3.6, 5.23, 8.65], [6.5, 8.74, 9.56], [7.57, 4.89, 1.4], [2.4, 7.85, 5.17], [4.47, 9.47, 6.88], [9.32, 0.71, 7.86]], "B": [[4.66, 6.56, 5.65], [5.26, 0.05, 0.11], [10.3, 4.71, 0.84], [6.06, 7.86, 1.64], [0.66, 9.68, 8.77], [8.6, 2.86, 6.21], [0.32, 9.64, 4.92], [9.87, 5.16, 9.1], [7.5, 0.97, 10.14], [2.89, 2.98, 10.46], [2.27, 7.31, 2.26], [8.08, 6.77, 2.59], [4.2, 4.07, 6.4]], "Ba": [[1.0, 3.24, 7.57], [0.17, 5.48, 4.11], [4.44, 5.21, 2.54]], "N": [[5.63, 8.78, 2.76], [1.02, 4.63, 1.45], [7.17, 8.75, 5.32], [5.2, 0.69, 1.47], [6.45, 1.12, 3.65], [4.22, 7.99, 5.75], [10.29, 5.79, 10.36], [4.5, 3.1, 5.34], [0.52, 0.15, 7.85], [9.79, 6.04, 7.95], [1.7, 9.5, 5.27], [6.82, 6.66, 1.93], [6.51, 10.54, 10.02], [3.03, 2.58, 1.27], [2.36, 7.05, 3.53], [8.62, 1.37, 9.37], [2.3, 7.42, 0.9], [8.78, 7.95, 3.13], [4.0, 10.14, 10.26]], "O": [[0.08, 8.38, 8.69], [3.52, 1.31, 3.56], [3.2, 10.49, 7.49], [7.6, 7.36, 9.13], [7.77, 10.18, 1.96], [5.54, 6.35, 4.63], [8.25, 10.03, 7.43], [4.12, 5.51, 6.34], [9.51, 1.94, 6.61], [5.68, 8.12, 0.37], [9.18, 4.16, 6.03], [6.45, 3.82, 2.23], [5.7, 0.16, 6.25], [2.38, 10.45, 1.87], [10.44, 9.79, 1.7], [7.19, 5.31, 7.39], [9.28, 3.81, 0.98], [2.06, 1.81, 5.71], [5.01, 6.0, 9.12], [2.27, 3.59, 3.7], [1.44, 6.74, 6.17], [5.88, 8.91, 7.81], [7.36, 4.65, 10.21], [2.04, 6.19, 8.81], [1.57, 9.84, 9.8], [2.91, 4.35, 10.16], [3.69, 3.75, 7.62], [8.71, 6.57, 5.47], [7.29, 2.64, 6.03], [10.52, 0.09, 4.18], [8.77, 5.58, 2.58], [9.99, 8.75, 5.43], [9.62, 3.85, 8.98], [0.61, 2.02, 2.36], [2.62, 2.08, 9.48], [8.87, 8.35, 0.42], [7.29, 2.02, 0.52]], "Si": [[9.0, 9.11, 1.82], [8.61, 5.55, 6.73], [3.09, 2.44, 4.64], [1.65, 3.2, 2.16], [6.93, 9.67, 6.7], [3.57, 1.04, 1.95], [6.29, 10.35, 2.66], [8.64, 8.11, 4.83]]}}, "density": {"method": "The volume that VASP's r²SCAN+rVV10 gave after the learned potential's quench.", "known_error": "It was 4% from the measured density (root mean square) in 45 oxide glasses and dense films.", "g_per_cm3": 2.95}, "thermal_conductivity": {"method": "Calculated by the harmonic theory of Allen and Feldman, in r²SCAN+rVV10 without spin, by our plane-wave PAW DFT code. That relaxed the cell's atoms again at its volume, to 0.003 eV/Å, and found its force constants by perturbation theory, at 500 eV and Γ. They were interpolated to 4×4×4 wavevectors, with the long-ranged forces of the Born charges. A mode's diffusivity sums its couplings to the others by the heat flux, and we gave that sum's delta function a Gaussian's standard deviation of 1.7 meV, which is four spacings of the lower half of the modes. The modes have Bose–Einstein statistics, and the structure is frozen at every temperature. Anharmonicity, the long free paths of sound waves, any electrons' heat and a film's interfaces are left out.", "known_error": "It usually reads low, and it failed its check on films. For about 55 bulk oxide glasses at room temperature, it gave a median 0.8 of the measured value, and 0.65 to 1.1 for eight in ten. About a quarter of those were measured as diffusivities, which we multiplied by our own heat capacities. For 19 oxide and nitride films the median was 0.8 too, but that range was 0.5 to 1.6, and it predicted the changes between one laboratory's films no better than assuming none. In–Zn and In–Ga–Zn oxides read 0.45 to 0.75, and no oxide of Hf or Zr could be checked. Other temperatures are nearly unchecked, and the cold values can be much lower still, as Si₃N₄'s was at 100 K.", "at_300_k_w_per_m_k": 0.947, "along_x_y_and_z_at_300_k_w_per_m_k": [0.832, 1.02, 0.987], "by_temperature_w_per_m_k": {"100 K": 0.408, "150 K": 0.612, "200 K": 0.761, "250 K": 0.868, "300 K": 0.947, "400 K": 1.05, "500 K": 1.11, "600 K": 1.15}}, "dielectric_response": {"method": "Perturbation theory in r²SCAN+rVV10 by our DFT code, on a shifted 2×2×2 mesh, with the ions' part from the harmonic modes at Γ. One soft mode can dominate that part in a cell.", "known_error": "These weren't themselves checked against measurements. In 356 oxide cells both constants were a median 2% above those of a method in VASP, whose static constant erred by about 25% against measured oxides. That one was 1.6 to 1.8 times too high for five of nine films with much La or Zr, and only 0.4 to 0.6 of the four highest measured constants, those of Nb₂O₅, SrTa₂O₆, LaLuO₃ and a bismuth borate.", "electronic_dielectric_constant": 2.98, "static_dielectric_constant": 8.02, "mean_born_charges_e": {"Al": 2.73, "B": 1.96, "Ba": 2.68, "N": -2.11, "O": -1.83, "Si": 3.16}}, "notes_on_the_results": {"caution": ["In this cell, as last relaxed in r²SCAN+rVV10 by our DFT code, boron has only two neighbours within 2 Å at 1 of 13 sites. The learned potential's fast quench often leaves such atoms, which a real glass needn't have. In r²SCAN+rVV10, cells with them typically have a harmonic mode at 1,800 to 2,100 cm⁻¹, which cells without them lack."]}, "run_times": ["r²SCAN+rVV10 relaxation, perturbation theory with a field and Allen–Feldman sums in our DFT code (98 atoms): 340 s on 16 vCPUs (AMD EPYC)."]}